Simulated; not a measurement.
{"formula": "C15H19AgBrN3O", "space_group": "P-1", "property": "spin–orbit splittings at the band edges", "method": {"name": "r²SCAN with spin–orbit coupling", "program": "dft", "known_error": "In our tests on 11 semiconductors with no atom heavier than tellurium, r²SCAN's split-off energies were typically 5% under the measured ones (in Carrier and Wei, arXiv:cond-mat/0403409), while its gaps are usually too narrow, and its spin splittings have had only one test against measurement (Sakano et al., arXiv:1205.3005)."}, "notes": ["The bands, and so the gap, were made self-consistent with spin–orbit coupling, with no atom moved.", "The crystal has an inversion, which with time reversal keeps every level twofold, so no band's spins are split.", "Coordinates of k are in the reciprocal axes of the conventional cell.", "The remaining notes are on the crystal's structure and ground state.", "r²SCAN+rVV10 puts Cu's and Ag's filled d levels too high, so such a compound's gap is typically 0.6 to 1.1 eV too narrow, and can close."], "structure": {"cell": {"a": 5.325, "b": 11.153, "c": 13.295, "alpha": 77.53, "beta": 88.83, "gamma": 86.91}, "sites": [["Ag", "2i", 0.1816, 0.3721, 0.4468], ["C", "2i", 0.0851, 0.7808, 0.8937], ["C", "2i", 0.1156, 0.6537, 0.9269], ["C", "2i", 0.2367, 0.8976, 0.1409], ["C", "2i", 0.2541, 0.8439, 0.8234], ["C", "2i", 0.2893, 0.9259, 0.5636], ["C", "2i", 0.2862, 0.665, 0.1914], ["C", "2i", 0.3187, 0.5903, 0.8914], ["C", "2i", 0.3275, 0.7528, 0.3768], ["C", "2i", 0.36, 0.2112, 0.8931], ["C", "2i", 0.3845, 0.1547, 0.3015], ["C", "2i", 0.4176, 0.7856, 0.1814], ["C", "2i", 0.4542, 0.7801, 0.7854], ["C", "2i", 0.4575, 0.2297, 0.4629], ["C", "2i", 0.4874, 0.6534, 0.8207], ["C", "2i", 0.4988, 0.8035, 0.286], ["O", "2i", 0.3188, 0.1399, 0.7028], ["N", "2i", 0.2082, 0.9011, 0.4789], ["N", "2i", 0.366, 0.8049, 0.4648], ["N", "2i", 0.4913, 0.8497, 0.6004], ["H", "2i", -0.0194, 0.605, 0.9805], ["H", "2i", 0.0724, 0.1698, 0.078], ["H", "2i", 0.0731, 0.9006, 0.1913], ["H", "2i", 0.1147, 0.6607, 0.2379], ["H", "2i", 0.1295, 0.7695, 0.3559], ["H", "2i", 0.1708, 0.8917, 0.0649], ["H", "2i", 0.2114, 0.999, 0.5982], ["H", "2i", 0.2023, 0.2034, 0.3049], ["H", "2i", 0.2195, 0.285, 0.8644], ["H", "2i", 0.2294, 0.9428, 0.7964], ["H", "2i", 0.2366, 0.6538, 0.1148], ["H", "2i", 0.27, 0.1237, 0.9053], ["H", "2i", 0.3356, 0.9827, 0.1326], ["H", "2i", 0.345, 0.4914, 0.9173], ["H", "2i", 0.3549, 0.0603, 0.2962], ["H", "2i", 0.3646, 0.6531, 0.3985], ["H", "2i", 0.3568, 0.3958, 0.2091], ["H", "2i", 0.4125, 0.5875, 0.2266], ["H", "2i", 0.4288, 0.2232, 0.9671], ["Br", "2i", 0.2019, 0.4952, 0.622]], "relaxed_in": "r²SCAN+rVV10", "starting_structure": "a measured one from the Crystallography Open Database"}, "values": {"r²SCAN_gap_without_the_coupling_eV": 2.78, "r²SCAN_gap_with_the_coupling_eV": 2.76, "valence_top_at": "Γ", "conduction_bottom_at": "zone-boundary point k = (0.5, 0, 0)", "valence_spin_splitting_meV": 0, "valence_spin_splitting_coefficient_α_eV_Å": 0, "conduction_spin_splitting_meV": 0, "conduction_spin_splitting_coefficient_α_eV_Å": 0}, "ground_state": {"method": "r²SCAN+rVV10", "program": "dft", "energy_above_hull_meV_per_atom": 200, "magnetic_order": "none"}, "notes_on_the_results": {"notes": ["Without the coupling, neither edge is a threefold level that lies clear of the other bands, so no split-off energy is given."]}, "run_times": {"this_property": ["r²SCAN single point, 2 runs (80 atoms): 41 s (60 k-points) and 44 s (16 k-points) on 16 vCPUs (Intel Xeon).", "r²SCAN single point with band energies, 3 runs (80 atoms, 16 k-points): from 23 s (bands at 61 k-points) to 37 s (bands at 36 k-points) on 16 vCPUs, summing to 96 s.", "r²SCAN+SOC single point with band energies (80 atoms, 16 k-points, with a search for the band edges over many further k-points): 87 s on 16 vCPUs (Intel Xeon).", "Together these used 71 vCPU-minutes."]}}